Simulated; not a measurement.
{"formula": "Na2Ca3PaSe6", "space_group": "C2/m", "property": "magnetic ordering temperature, exchange couplings and magnons", "method": {"name": "r²SCAN+rVV10 fit to collinear orders' energies, with a classical Monte Carlo", "program": "The DFT code and UppASD 6.0.2", "known_error": "Our tests had too few crystals with such spins to give its error."}, "notes": ["These values belong to the calculated collinear order, which may well not be the real one, and another order would have others.", "The couplings are from the energies of collinear orders, with the relaxed crystal held. 10 runs were made, in cells of up to 24 atoms. The k-meshes have 30 to 32 points.", "The Curie–Weiss temperature is much rougher than an ordering temperature, and can have the wrong sign where couplings compete.", "With the same couplings, quantum spins S would have mean-field and Curie–Weiss temperatures (S + 1)/S times as large as these classical ones.", "The remaining notes are on the crystal's structure and ground state.", "Few compounds of Pa have been made, so a missing competing phase is likelier than usual.", "A partly filled 5f shell has several states in r²SCAN, and a calculation can end in one that is up to 0.1 eV per atom above the lowest, with another gap and another ranking of the magnetic orders.", "r²SCAN puts the filled 5f levels of protactinium too high and the empty ones too low, so the real gap may be much wider than r²SCAN's.", "With spin–orbit coupling a gap in r²SCAN+rVV10 is usually too narrow, so it needn't be nearer the real one than the gap without.", "r²SCAN+rVV10 can choose the wrong magnetic order, or give one to a crystal that really has none."], "caution": "Some of these results are doubtful; see the notes after them.", "structure": {"cell": {"a": 7.25, "b": 12.538, "c": 7.21, "beta": 109.57}, "sites": [["Na", "4g", 0, 0.1659, 0], ["Ca", "2c", 0, 0, 0.5], ["Ca", "4h", 0, 0.3305, 0.5], ["Pa", "2b", 0, 0.5, 0], ["Se", "4i", 0.2626, 0, 0.2476], ["Se", "8j", 0.2442, 0.3391, 0.2507]], "relaxed_in": "r²SCAN+rVV10", "starting_structure": "a calculated one from the Alexandria database"}, "values": {"curie_temperature_K": null}, "ground_state": {"method": "r²SCAN+rVV10", "program": "dft", "energy_above_hull_meV_per_atom": 7, "magnetic_order": "ferromagnetic", "kind_of_order_is_decided_in_this_method": false}, "notes_on_the_results": {"notes": ["Because of the f moments of Pa, none of the figures below is given as a value.", "They are fitted to E = −Σ J e·e over pairs of unit vectors, so a positive J favours parallel spins. There are 5 couplings, out to 9.3 Å, which take in those of longer bonds. They have as many terms as there are energies, so nothing tests the fit. The spins are Pa 1.0 μB, by the orders' net moments. Spin–orbit coupling is left out, and the functional describes the f moments of Pa badly, so what follows may be far from the truth. One of the orders lies 0.09 meV per spin below the calculated order.", "The chief couplings in meV, each with the first atom's number of such neighbours: Pa–Pa +0.13 (2 at 7.21 Å), +0.06 (2 at 7.24 Å), +0.05 (4 at 7.24 Å), −0.08 (2 at 8.34 Å), −0.05 (4 at 9.32 Å).", "All of one atom's couplings add up to: Pa +0.24 meV.", "Cooled in UppASD, the model ends in a spiral with a period of about 21 Å, 0.12 meV per spin below this order. That gain is 50.4% of the cooled state's energy. In that state the Pa–Pa pairs at 8.34 Å that are parallel in this order have a mean cosine of −0.82, and the Pa–Pa pairs at 9.32 Å that are parallel in this order have a mean cosine of −0.39.", "In a classical Monte Carlo (UppASD) the cooled state orders at 1.1 K, against 1.9 K in mean field. That state isn't the collinear order that was calculated. The Curie–Weiss temperature is +0.93 K for these classical spins.", "The remaining notes are on the crystal's structure and ground state.", "The ground state's moments on protactinium are the spins alone, without the orbital moments that spin–orbit coupling brings. The real moments on protactinium, and their order, may be quite different, or they may vanish.", "The magnetic order is undecided, since the lowest states are too close to rank with confidence. The spins lie 7.2 Å or more apart and hardly couple, so they would be paramagnetic at all but the lowest temperatures.", "The gap depends on the order: in r²SCAN+rVV10 and on the same k-points, another state, with opposed spins and no net moment, has a gap that is 0.06 eV wider."]}, "run_times": {"this_property": ["r²SCAN+rVV10 single point, 10 runs (24 atoms, spin-polarised): from 12 s to 84 s (both of those: 32 k-points) on 16 vCPUs, summing to 5.5 min.", "UppASD, classical Heisenberg Monte Carlo temperature scan with the model's ground state (1 spin and 7 couplings per cell, supercells of some thousands of spins): 33 s on 16 vCPUs (AMD EPYC).", "Together these used 98 vCPU-minutes."]}}